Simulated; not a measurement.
{"formula": "Ba2GaBiO", "space_group": "P2_1/m", "property": "Bader charges", "method": {"name": "r²SCAN+rVV10, with Bader's analysis of the density", "program": "our DFT code", "known_error": "In our tests on over 100 crystals, our DFT code's and VASP's mean charges of an element differed by 0.01 e in the median, and by about 0.3 e at most, in perchlorates, where our DFT code's match a calculation with all the electrons."}, "notes": ["Sites are numbered by element in the order of the structure's list, and are given only where an element's atoms differ by 0.05 e or more.", "A Bader charge is not an oxidation state: in a salt it's usually smaller, and in an alloy it also counts how the atoms share the space.", "Our own script averages the atoms' charges, and gives any maximum of the density on a bond between two like atoms of a non-metal or metalloid to those atoms.", "The values leave out spin–orbit coupling.", "The remaining notes are on the crystal's structure and ground state.", "Without spin–orbit coupling, the gap in r²SCAN+rVV10 of a compound of Pb, Bi or Po can be far wider than the real one, as it is in PbTe and Bi₂Te₃."], "values": {"mean_charges_e": {"Ba": 1.34, "Ga": 0.07, "Bi": -1.35, "O": -1.4}, "charges_of_unlike_sites_e": {"Ba1": 1.29, "Ba2": 1.39}, "mean_basin_volumes_Å3": {"Ba": 29.8, "Ga": 27.3, "Bi": 49.4, "O": 17.7}}, "structure": {"cell": {"a": 6.906, "b": 4.588, "c": 10.061, "beta": 104.83}, "sites": [["Ba", "2e", 0.1881, 0.25, 0.4097], ["Ba", "2e", 0.7008, 0.25, 0.9079], ["Ga", "2e", 0.646, 0.25, 0.3264], ["Bi", "2e", 0.1723, 0.25, 0.7903], ["O", "2e", 0.3727, 0.25, 0.2243]], "relaxed_in": "r²SCAN+rVV10", "starting_structure": "a calculated one from the Alexandria database"}, "ground_state": {"method": "r²SCAN+rVV10", "program": "our DFT code", "energy_above_hull_meV_per_atom": 68, "magnetic_order": "none"}, "run_times": {"this_property": ["Our DFT code, r²SCAN+rVV10 single point with Bader charges (10 atoms, 120 k-points): 37 s on 4 vCPUs (AMD EPYC)."]}}